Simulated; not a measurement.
{"formula": "GaAlN2", "space_group": "P-4m2", "property": "Seebeck coefficient against doping and temperature", "of": {"carriers": "holes"}, "method": {"name": "Boltzmann equation at a constant relaxation time, on HSE06's bands with spin–orbit coupling, as our own script fitted them to its levels and r²SCAN's", "program": "The DFT code and BoltzTraP2 26.3.1"}, "notes": ["BoltzTraP2 interpolated the bands from 287 k-points that symmetry leaves distinct, and misses further points near the edges by about 1 meV.", "Each mass is that of one parabolic band with as many holes and the same conductivity or Seebeck coefficient.", "The values without an axis are for grains of all orientations side by side.", "While one sign of carrier conducts, the coefficient depends on how the relaxation time changes with energy, and not on its length. The second set of values has scattering in proportion to the density of states, which in doped crystals missed measurements by more, nearly always falling short, and sometimes had the wrong sign.", "Doping only moves the Fermi level in the static crystal's bands, which is crude at 10²¹ per cm³. Phonon drag and polarons are left out, and whether the crystal can be so doped or so heated isn't calculated.", "The remaining notes are on the crystal's structure and ground state.", "The gap in r²SCAN is typically 20 to 30% too narrow, by our tests."], "caution": "Some of these results are doubtful; see the notes after them.", "structure": {"cell": {"a": 3.139, "c": 4.423}, "sites": [["Ga", "1a", 0, 0, 0], ["Al", "1c", 0.5, 0.5, 0.5], ["N", "2g", 0, 0.5, 0.2609]], "relaxed_in": "r²SCAN", "starting_structure": "a calculated one from the Open Quantum Materials Database"}, "values": {"net_doping_per_cm3": [1e+18, 1e+19, 1e+20, 1e+21], "seebeck_coefficient_microvolt_per_K": {"300 K": [615, 418, 231, 101], "600 K": [737, 539, 344, 172], "900 K": [803, 605, 408, 222]}, "seebeck_coefficient_with_scattering_by_density_of_states_microvolt_per_K": {"300 K": [533, 337, 156, 53], "600 K": [650, 452, 261, 111], "900 K": [723, 525, 330, 158]}, "seebeck_coefficient_by_axis_microvolt_per_K": {"a": {"300 K": [615, 417, 230, 97], "600 K": [733, 535, 340, 168], "900 K": [800, 602, 405, 220]}, "c": {"300 K": [617, 420, 235, 111], "600 K": [748, 550, 355, 181], "900 K": [810, 612, 415, 226]}}, "conductivity_over_relaxation_time_1e18_per_ohm_m_s": {"300 K": [0.027, 0.27, 2.6, 23], "600 K": [0.024, 0.24, 2.4, 23], "900 K": [0.023, 0.23, 2.3, 23]}, "conductivity_over_relaxation_time_by_axis_1e18_per_ohm_m_s": {"a": {"300 K": [0.03, 0.29, 2.9, 25], "600 K": [0.026, 0.26, 2.6, 24], "900 K": [0.025, 0.25, 2.4, 24]}, "c": {"300 K": [0.022, 0.22, 2.1, 20], "600 K": [0.021, 0.21, 2.1, 21], "900 K": [0.021, 0.21, 2.1, 21]}}, "fermi_level_below_the_valence_band_top_eV": {"300 K": [-0.11, -0.05, 0.02, 0.12], "600 K": [-0.3, -0.18, -0.05, 0.1], "900 K": [-0.5, -0.33, -0.14, 0.06]}, "conductivity_mass_in_electron_masses": {"300 K": [1.0, 1.0, 1.1, 1.2], "600 K": [1.2, 1.2, 1.2, 1.2], "900 K": [1.2, 1.2, 1.2, 1.2]}, "seebeck_mass_in_electron_masses": {"300 K": [2.6, 2.6, 2.7, 3.7], "600 K": [3.3, 3.3, 3.4, 3.8], "900 K": [3.7, 3.7, 3.7, 3.9]}, "highest_power_factor_over_relaxation_time_1e10_W_per_m_K2_s": {"300 K": 24, "600 K": 69, "900 K": 110}, "doping_at_that_power_factor_per_cm3": {"300 K": 1e+21, "600 K": 1e+21, "900 K": 1e+21}, "seebeck_coefficient_at_that_power_factor_microvolt_per_K": {"300 K": 101, "600 K": 172, "900 K": 222}, "gap_of_these_bands_eV": 4.16}, "ground_state": {"method": "r²SCAN", "program": "dft", "energy_above_hull_meV_per_atom": 16, "magnetic_order": "none"}, "notes_on_the_results": {"notes": ["The bands are r²SCAN's, corrected by a fit to HSE06's own levels at 68 k-points. Near the edges the fit misses a point that is left out of it by about 1 meV, on average.", "The bands have a gap of 4.16 eV, against a gap of 3.36 eV in r²SCAN with spin–orbit coupling.", "Within 0.3 eV of their top, the valence bands have maxima at Γ (one valley, shared by 2 bands) and at Γ (one valley, 0.22 eV lower).", "The highest power factor is sought among the dopings of 10¹⁷ to 10²¹ per cm³ that give the coefficient the carriers' own sign, and leave the Fermi level within 0.5 eV of the gap. At 300, 600 and 900 K it is still rising at one of those limits.", "The remaining notes are on the crystal's structure and ground state.", "Another structure of this formula, one from the Materials Project in space group P3m1, lies 8 meV per atom below the crystal."], "on_the_method": {"known_error": "In our only tests with gaps over 1 eV in r²SCAN, on three oxides and TiCoSb, whose gaps reach 2.2 eV, it fell short of all 14 measured coefficients, typically by a third."}}, "run_times": {"this_property": ["r²SCAN+SOC single point with band energies, 6 runs (4 atoms, 192 k-points): from 7 s (bands at 8 k-points) to 17 s (bands at 134 k-points) on 4 vCPUs (AMD EPYC), summing to 71 s.", "Gaussian-process model of a hybrid's correction to the bands, 3 runs: 1 to 2 s each on 4 vCPUs (AMD EPYC), summing to 5 s.", "HSE06+SOC single point with band energies, 2 runs (4 atoms, 108 k-points, light settings): 22 s (bands at 20 k-points) and 23 s (bands at 28 k-points) on 16 vCPUs (AMD EPYC).", "BoltzTraP2, band interpolation and Boltzmann transport (4 atoms, 12 bands, 287 irreducible k-points): 13 s on 4 vCPUs (AMD EPYC).", "BoltzTraP2, band interpolation and search for valleys (4 atoms, 12 bands, 287 irreducible k-points): 5 s on 4 vCPUs (AMD EPYC).", "Together these used 18 vCPU-minutes."]}}